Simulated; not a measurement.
{"formula": "BaIn2Te4", "space_group": "I422", "property": "dielectric response", "method": {"name": "r²SCAN perturbation theory for the field, and r²SCAN+rVV10 finite displacements for the vibrations, at 0 K", "program": "dft", "known_error": "In our tests against measurements, in r²SCAN, electronic permittivities of main-group and closed-shell compounds were typically 4% too high (65 crystals), and static ones under 20 were 4% off (85, mostly measured at room temperature)."}, "notes": ["In our tests on crystals that have gaps under 1.5 eV and no Pb or Bi, the electronic permittivity was up to 40% off.", "The indices and the reflectance, at normal incidence, hold well below the gap and above the vibrations, and the polarisability is by Clausius and Mossotti's relation. A single permittivity is a mean over directions, and the single index and the reflectance follow from the mean electronic permittivity. The principal indices are listed lowest first, and the birefringence is their spread.", "Tensors have x along a and y in the plane of a and b, and a Born tensor is that of the atom at its site's listed position, with a row for each direction of the field.", "The listed frequencies are harmonic, at Γ and transverse, with each degenerate set given once. Stability away from Γ wasn't calculated.", "The static permittivity is for a cell that keeps its shape, so it leaves out any part from a piezoelectric strain.", "The values leave out spin–orbit coupling.", "The remaining notes are on the crystal's structure and ground state.", "Without spin–orbit coupling, a narrow gap in r²SCAN+rVV10 of a compound of Sb, Te, Hg or Tl can be too wide as well as too narrow.", "With spin–orbit coupling a gap in r²SCAN+rVV10 is usually too narrow, so it needn't be nearer the real one than the gap without."], "caution": "Some of these results are doubtful; see the notes after them.", "structure": {"cell": {"a": 8.57, "c": 7.121}, "sites": [["Ba", "2a", 0, 0, 0], ["In", "4c", 0, 0.5, 0], ["Te", "8j", 0.32, 0.82, 0.25]], "relaxed_in": "r²SCAN+rVV10", "starting_structure": "a calculated one from the Materials Project"}, "values": {"static_permittivity": 12.1, "electronic_permittivity": 7.7, "ionic_permittivity": 4.35, "refractive_index": 2.77, "principal_refractive_indices": [2.617, 2.617, 3.067], "birefringence": 0.45, "reflectance_below_the_gap": 0.221, "electronic_polarisability_Å3_per_formula_unit": 43.1, "static_permittivity_tensor": [[10.5, 0, 0], [0, 10.5, 0], [0, 0, 15.1]], "electronic_permittivity_tensor": [[6.85, 0, 0], [0, 6.85, 0], [0, 0, 9.4]], "born_charges_e": [{"site": "Ba", "mean": 2.79, "tensor": [[3.03, 0, 0], [0, 3.03, 0], [0, 0, 2.32]]}, {"site": "In", "mean": 2.8, "tensor": [[2.38, 0, 0], [0, 2.27, 0], [0, 0, 3.77]]}, {"site": "Te", "mean": -2.1, "tensor": [[-1.92, -0.22, -0.29], [-0.22, -1.92, 0.29], [-0.5, 0.5, -2.47]]}], "infrared_active_frequencies_cm-1": [31, 46, 61, 82, 99, 144, 147, 167], "permittivity_that_each_adds": [0.23, 0.18, 0.14, 0.34, 1.36, 0.08, 1.32, 0.69], "other_optical_frequencies_cm-1": [72, 90, 113, 132, 194], "highest_polar_longitudinal_frequency_cm-1": 181}, "ground_state": {"method": "r²SCAN+rVV10", "program": "dft", "energy_above_hull_meV_per_atom": 12, "magnetic_order": "none"}, "notes_on_the_results": {"notes": ["The least direct gap is only 1.45 eV in r²SCAN+rVV10, whose gaps are usually too narrow, so the electronic permittivity and the figures that grow with it may be too large. In our tests r²SCAN's ε∞ was 7% above measurement in GaAs, but 29% in Cu₂O, whose band edge has d states.", "Of the 4.35 that the ions add to the mean permittivity, 1.36 comes from the vibration at 99 cm⁻¹ (kinetic energy 46% Te and 44% Ba), 1.32 from that at 147 cm⁻¹ (66% In and 33% Te) and 0.69 from that at 167 cm⁻¹ (53% In and 47% Te). The lowest vibration that adds 0.1 or more is at 31 cm⁻¹ (50% Te and 46% Ba), and adds 0.23. The polar vibrations' mean frequency, weighted by what each adds and taken over inverse squares, is 82 cm⁻¹.", "The lowest optical vibration's kinetic energy is 50% Te and 46% Ba, and the highest one's 62% In and 38% Te.", "The remaining notes are on the crystal's structure and ground state.", "The crystal lies 12 meV per atom above another structure of this formula, one from the Materials Project in space group Cccm."]}, "run_times": {"this_property": ["r²SCAN+rVV10 finite-difference Γ-point phonons with their ground state (7 atoms, 5×5×5 k-mesh): 29 s on 16 vCPUs (AMD EPYC).", "r²SCAN DFPT permittivity and Born charges with their ground state (7 atoms, 5×5×5 k-mesh, further k-points of its own for the field's response): 23 s on 16 vCPUs (AMD EPYC).", "Together these used 14 vCPU-minutes."]}}